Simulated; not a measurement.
{"formula": "Rb3LaO3", "space_group": "Imma", "property": "spin–orbit splittings at the band edges", "method": {"name": "r²SCAN with spin–orbit coupling", "program": "dft", "known_error": "In our tests on 11 semiconductors with no atom heavier than tellurium, r²SCAN's split-off energies were typically 5% under the measured ones (in Carrier and Wei, arXiv:cond-mat/0403409), while its gaps are usually too narrow, and its spin splittings have had only one test against measurement (Sakano et al., arXiv:1205.3005)."}, "notes": ["The bands, and so the gap, were made self-consistent with spin–orbit coupling, with no atom moved.", "The crystal has an inversion, which with time reversal keeps every level twofold, so no band's spins are split.", "The remaining notes are on the crystal's structure and ground state.", "The gap in r²SCAN is typically 20 to 30% too narrow, by our tests."], "values": {"r²SCAN_gap_without_the_coupling_eV": 1.62, "r²SCAN_gap_with_the_coupling_eV": 1.57, "valence_top_at": "Γ", "conduction_bottom_at": "Γ", "valence_spin_splitting_meV": 0, "valence_spin_splitting_coefficient_α_eV_Å": 0, "conduction_spin_splitting_meV": 0, "conduction_spin_splitting_coefficient_α_eV_Å": 0}, "structure": {"cell": {"a": 7.31, "b": 7.872, "c": 11.687}, "sites": [["Rb", "4e", 0, 0.25, 0.2216], ["Rb", "8f", 0.2549, 0, 0], ["La", "4e", 0, 0.25, 0.7845], ["O", "4e", 0, 0.25, 0.9783], ["O", "8g", 0.25, 0.551, 0.25]], "relaxed_in": "r²SCAN", "starting_structure": "a calculated one from the Alexandria database"}, "ground_state": {"method": "r²SCAN", "program": "dft", "energy_above_hull_meV_per_atom": 29, "magnetic_order": "none"}, "notes_on_the_results": {"notes": ["Without the coupling, neither edge is a threefold level that lies clear of the other bands, so no split-off energy is given."]}, "run_times": {"this_property": ["r²SCAN+SOC single point with band energies (14 atoms, 32 k-points, with a search for the band edges over many further k-points): 18 s on 16 vCPUs (Intel Xeon)."]}}